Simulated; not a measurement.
{"formula": "CaZn6Ge2", "space_group": "P4/mmm", "property": "relaxed structure and formation energy", "method": {"name": "r²SCAN", "program": "dft", "known_error": "On alloys and other crystals with few anions or none in our tests, it missed measured formation enthalpies by 0.05 eV per atom and volumes by 1.5% on average. Its competing phases and elements may have used any of our builds. Put on one zero, their energies agreed within 0.13 meV per atom in nine of ten, but about one magnetic run in fifty ended in another state."}, "notes": ["A learned potential took the relaxation's first steps, and DFT finished it. No distortion of lower symmetry was looked for, except any that an order of spins or orbitals brings, so the crystal may be unstable against one.", "The hull is built from a list of measured and predicted phases of these elements, in the same method. Most of those were relaxed by a learned potential and then loosely by DFT, which in a few left the potential's cell as it was.", "The states at the Fermi level are averaged over about 0.1 eV.", "A label such as Zn1 counts that element's sites, in the structure's order.", "The formation energy is relative to fcc Ca, hcp Zn and diamond Ge.", "Our list of phases has no other structure of this formula, so none was compared."], "values": {"formation_energy_eV_per_atom": -0.177, "energy_above_hull_meV_per_atom": 73, "cohesive_energy_eV_per_atom": 2.25, "band_gap_eV": 0.0, "states_at_fermi_level_per_eV_per_atom": 0.21, "unenhanced_sommerfeld_coefficient_mJ_per_K2_per_mol_of_atoms": 0.5, "density_g_per_cm3": 6.29, "volume_Å3_per_atom": 16.94, "magnetic_order": "none", "dimensions_of_bonding": 3, "is_polar": false, "nearest_neighbours_Å": {"Zn–Ge": 2.55, "Zn–Zn": 2.7, "Ca–Ge": 3.15}, "neighbours": {"Ca": "8 Ge at 3.15 Å and 8 Zn at 3.50 Å", "Zn1": "12 Zn (8 at 2.70 and 4 at 2.87 Å) [cuboctahedron]", "Zn2": "12 Zn (8 at 2.70 and 4 at 2.87 Å) [cuboctahedron]", "Zn3": "2 Ge at 2.55 Å, 8 Zn (4 at 2.70 and 4 at 2.87 Å) and 2 Ca at 3.50 Å", "Ge": "4 Zn at 2.55 Å, 1 Ge at 2.60 Å and 4 Ca at 3.15 Å"}, "lowest_mixture_of_other_formulas": [{"formula": "Ca4Zn51", "space_group": "R-3", "share_of_atoms": 0.47, "formation_energy_eV_per_atom": -0.196, "structure_is_from": "the Materials Project"}, {"formula": "Ca2Zn6Ge3", "space_group": "P-62m", "share_of_atoms": 0.423, "formation_energy_eV_per_atom": -0.373, "structure_is_from": "OQMD"}, {"formula": "Ge", "share_of_atoms": 0.107}], "energy_above_that_mixture_meV_per_atom": 73}, "structure": {"cell": {"a": 4.058, "c": 9.261}, "sites": [["Ca", "1a", 0, 0, 0], ["Zn", "1b", 0, 0, 0.5], ["Zn", "1d", 0.5, 0.5, 0.5], ["Zn", "4i", 0, 0.5, 0.3081], ["Ge", "2h", 0.5, 0.5, 0.1405]], "relaxed_in": "r²SCAN", "before_relaxation": {"source": "a calculated one from the Alexandria database", "space_group": "P4/mmm", "cell": {"a": 4.115, "c": 9.365}, "sites": [["Ca", "1a", 0, 0, 0], ["Zn", "1b", 0, 0, 0.5], ["Zn", "1d", 0.5, 0.5, 0.5], ["Zn", "4i", 0, 0.5, 0.3084], ["Ge", "2h", 0.5, 0.5, 0.1376]]}}, "notes_on_the_results": {"notes": ["No lower state came from starting with parallel spins."]}, "run_times": {"relaxation_and_ground_state": ["The learned potential PET-MAD, first guess at the structure, which DFT may not use (9 atoms): 11 s on 4 vCPUs (AMD EPYC).", "r²SCAN single point, 5 runs (9 atoms): from 8 s (216 k-points, light settings) to 15 s (576 k-points) on 4 vCPUs (AMD EPYC), summing to 62 s.", "r²SCAN relaxation (9 atoms, 256 k-points, 7 steps): 23 s on 4 vCPUs (AMD EPYC).", "r²SCAN relaxation (9 atoms, 576 k-points, 5 steps): 12 s on 16 vCPUs (AMD EPYC).", "r²SCAN single point with band energies (9 atoms, 294 k-points, bands at 148 k-points): 10 s on 16 vCPUs (AMD EPYC).", "Together these used 12 vCPU-minutes."]}}